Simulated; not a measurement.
{"formula": "Mn4ZnGeN2", "space_group": "P-6m2", "property": "band gap", "method": {"name": "HSE06, without phonons or spin–orbit coupling", "program": "dft", "known_error": "In our tests HSE06 left no gap in two magnets that are measured to have one of about 1 eV or more."}, "notes": ["The calculation keeps the crystal's symmetry, so it could miss a gap that needs orbitals or charges to order, or atoms to pair.", "The remaining notes are on the crystal's structure and ground state.", "r²SCAN can give a metal moments that are too large, or that the real one lacks, and can choose the wrong order.", "r²SCAN's large moments on Mn made several metals' volumes over 5% too large in our tests."], "caution": "The crystal's structure or ground state is in some doubt; see the notes after the results.", "values": {"band_gap_eV": 0.0}, "structure": {"cell": {"a": 2.958, "c": 12.914}, "sites": [["Mn", "2g", 0, 0, 0.3421], ["Mn", "2h", "1/3", "2/3", 0.1643], ["Zn", "1a", 0, 0, 0], ["Ge", "1d", "1/3", "2/3", 0.5], ["N", "2i", "2/3", "1/3", 0.2528]], "relaxed_in": "r²SCAN", "starting_structure": "a calculated one from the Open Quantum Materials Database"}, "ground_state": {"method": "r²SCAN", "program": "dft", "energy_above_hull_meV_per_atom": 58, "band_gap_eV": 0.0, "magnetic_order": "antiferromagnetic"}, "notes_on_the_results": {"notes": ["The remaining notes are on the crystal's structure and ground state.", "In its magnetic order, a distortion strains the crystal by up to 1.5% and shifts atoms by up to 0.08 Å, which is averaged out in the structure that is given."]}, "run_times": {"this_property": ["HSE06 single point with band energies, 2 runs (16 atoms, 108 k-points, bands at 16 k-points, spin-polarised): 1.8 to 2.4 min each on 16 vCPUs (AMD EPYC).", "PBEsol+U single point, 2 runs (16 atoms, 18 k-points, spin-polarised): 7 to 8 s each on 4 vCPUs (AMD EPYC).", "PBEsol+U search for the lowest filling of the orbitals (16 atoms, 18 k-points, spin-polarised, light settings): 8 s on 4 vCPUs (AMD EPYC).", "Together these used 68 vCPU-minutes."]}}